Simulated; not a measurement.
{"formula": "Bi(TeO3)I", "space_group": "P2_1/c", "property": "refractive index and optical absorption", "method": {"name": "r²SCAN with spin–orbit coupling, by independent particles, with the shift that would give HSE06's gap without the coupling, and without excitons, local fields or phonons", "program": "dft", "known_error": "In our tests it missed 15 measured gaps of compounds of Tl, Pb or Bi by 0.4 eV on average, mostly too low, and eight refractive indices were 4% too high."}, "notes": ["Each transition is smeared by 0.1 eV, which limits how well an onset is placed.", "Local fields would lower the index and the absorption most for light polarised perpendicular to its layers. In our tests on four layered semiconductors, that index less the one within the layers was 0.2 to 0.6 too high, so a large birefringence may be half the real one, and a small one many times too small or of the wrong sign.", "The remaining notes are on the crystal's structure and ground state.", "Without spin–orbit coupling, a wide gap in r²SCAN+rVV10 of an oxide of Bi is typically within about 10% of the measured edge of absorption.", "With spin–orbit coupling a gap in r²SCAN+rVV10 is usually too narrow, so it needn't be nearer the real one than the gap without."], "caution": "The crystal's structure or ground state is in some doubt; see the notes after the results.", "structure": {"cell": {"a": 9.074, "b": 7.078, "c": 8.014, "beta": 104.23}, "sites": [["Bi", "4e", 0.0951, 0.1265, 0.328], ["Te", "4e", 0.2371, 0.6784, 0.507], ["I", "4e", 0.3705, 0.1636, 0.6474], ["O", "4e", 0.0696, 0.6473, 0.9721], ["O", "4e", 0.1084, 0.0029, 0.8748], ["O", "4e", 0.2093, 0.6202, 0.7273]], "relaxed_in": "r²SCAN+rVV10", "starting_structure": "a calculated one from the Materials Project"}, "values": {"refractive_index_at_long_wavelengths": 2.4, "electronic_permittivity": 5.78, "refractive_index_at_589_nm": 2.58, "refractive_index_at_589_nm_by_polarisation": {"at 29° from a": 2.44, "along b": 2.5, "at 43° from c": 2.78}, "birefringence_at_long_wavelengths": 0.266, "birefringence_at_589_nm": 0.345, "abbe_number": 9.1, "onset_of_direct_absorption_at_1_per_μm_eV": 2.94, "onset_above_band_gap_eV": 0.05, "onset_of_direct_absorption_at_10_per_μm_eV": 3.27, "direct_absorption_at_589_nm_per_μm": 0, "efficiency_of_an_ideal_solar_cell_0.5_μm_thick_by_direct_absorption_percent": 5.0}, "ground_state": {"method": "r²SCAN+rVV10", "program": "dft", "energy_above_hull_meV_per_atom": 0, "magnetic_order": "none"}, "notes_on_the_results": {"notes": ["Every transition is moved up by 0.58 eV, which without the coupling would make the least direct gap 3.38 eV, as in HSE06. The coupling narrows r²SCAN's least direct gap by 0.44 eV, to 2.35 eV, which the shift makes 2.94 eV. It narrows r²SCAN's band gap by 0.41 eV, and the same change turns the 3.30 eV in HSE06 into 2.89 eV.", "The polarisations' onsets lie close together: their spread, from where one reaches 1 per μm to where all do, is 0.05 eV.", "Up to 10 eV, the mean ε₂, smoothed by 0.1 eV, has peaks of 6.1 at 3.9 eV and 6.4 at 5.2 eV.", "Sunlight (AM1.5G) offers 2.5 mA/cm² above the band gap of 2.89 eV, of which a film 500 nm thick on a mirror, with no reflection at its front, absorbs 2.1. With only the radiative loss of a perfect absorber with that gap, a film's efficiency would be 5.0%.", "Without the coupling, by the same functional and shift, absorption would reach 1 per μm at 3.53 eV, which is 0.23 eV above its band gap of 3.30 eV; the spread between polarisations would be 0.12 eV; the index at 589 nm would be 2.47; the Abbe number would be 14.0; a film's efficiency would be 1.2%.", "The remaining notes are on the crystal's structure and ground state.", "Learned potentials relaxed some other structures of this formula and put them higher, and DFT didn't calculate them, so one may still be lower.", "The ground state's band edges weren't searched for again with spin–orbit coupling, so its gap with that may be too wide."]}, "run_times": {"this_property": ["r²SCAN single point (24 atoms, 24 k-points): 18 s on 4 vCPUs (AMD EPYC).", "r²SCAN single point (24 atoms, 90 k-points): 14 s on 16 vCPUs (AMD EPYC).", "r²SCAN single point with band energies, 3 runs (24 atoms, 24 k-points): from 14 s (bands at 31 k-points) to 25 s (bands at 45 k-points) on 16 vCPUs (AMD EPYC), summing to 60 s.", "HSE06 single point with band energies (24 atoms, 24 k-points, bands at 7 k-points): 31 s on 32 vCPUs (AMD EPYC).", "r²SCAN+SOC single point with band energies (24 atoms, 24 k-points, with a search for the band edges over many further k-points): 29 s on 16 vCPUs (AMD EPYC).", "r²SCAN+SOC single point with independent-particle optics (24 atoms, 48 k-points, 384-point k-mesh for the optics, 454 bands): 11 min on 16 vCPUs (AMD EPYC).", "r²SCAN single point with independent-particle optics (24 atoms, 48 k-points, 384-point k-mesh for the optics, 227 bands): 94 s on 16 vCPUs (AMD EPYC).", "r²SCAN single point with independent-particle optics (24 atoms, 36 k-points, 18-point k-mesh for the optics, 227 bands, k·p interpolation between the k-points): 68 s on 4 vCPUs (AMD EPYC).", "Together these used 4.3 vCPU-hours."]}}